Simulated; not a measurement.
{"formula": "Sc2MgGaC", "space_group": "P4/mmm", "property": "optical response and colour of a metal", "method": {"name": "r²SCAN", "program": "dft", "known_error": "In our tests on 21 metals, its reflectance near 633 nm missed the measured one by 4 percentage points in the median, but by 19 to 28 in copper, TiN and AuAl₂, and in an earlier test by 38 in VN."}, "notes": ["The spectrum is that of independent particles, without local fields or spin–orbit coupling. The free electrons' damping isn't calculated, but taken as 0.1 eV. The transitions between bands are smeared by 0.1 eV, and their lifetimes, which would smooth peaks and dips, are left out.", "A reflectance is a flat surface's at normal incidence, and the colour is that of its mirror reflection in daylight. They and ε are means over polarisations. The film is free-standing and has that mean ε, and the sunlight is AM1.5G. The sphere is far smaller than the wavelength, and a value for a range is a mean over photon energy. The dip is the lowest clear local minimum from 390 to 750 nm, and its place is only rough.", "The lowest plasmon is taken as the first energy at which ε₁ rises through zero with an ε₂ under 2, or under 5 if that zero is sharp. The strongest peak of energy loss can lie far higher. Over 8 eV ε₁ often grazes zero, so the plasmon can be many eV wide, and another zero could have counted. Its energy hasn't been tested against measurement."], "structure": {"cell": {"a": 4.48, "c": 4.319}, "sites": [["Sc", "2e", 0, 0.5, 0.5], ["Mg", "1a", 0, 0, 0], ["Ga", "1c", 0.5, 0.5, 0], ["C", "1b", 0, 0, 0.5]], "relaxed_in": "r²SCAN", "starting_structure": "a calculated one from the Alexandria database"}, "values": {"unscreened_plasma_energy_of_free_electrons_eV": 4.12, "polarisation_of_plasmon_and_onset": "none, as they are those of the mean ε", "lowest_plasmon_eV": 13.31, "interband_onset_eV": null, "reflectance_percent": {"450 nm": 42, "550 nm": 39, "633 nm": 45, "650 nm": 46}, "permittivity_at_633_nm": {"ε1": 1.3, "ε2": 13}, "dip_in_reflectance": {"wavelength_nm": 520, "reflectance_percent": 38}, "interband_ε2": {"0.5 eV": 22, "0.75 eV": 26, "1 eV": 16, "1.25 eV": 13, "1.5 eV": 13, "2 eV": 13, "3 eV": 15, "5 eV": 7.4}, "colour_CIELAB": {"L*": 70, "a*": 6, "b*": -2, "C*": 6}, "sunlight_absorbed_by_an_opaque_piece_percent": 50, "daylight_through_a_10_nm_film_percent": 37, "width_of_hyperbolic_range_eV": 0.0, "absorption_of_a_small_sphere_in_water_um2_per_um3": {"400 to 700 nm": 16, "700 to 1350 nm": 9.1}, "mean_interband_ε2_from_800_to_2500_nm": 18}, "ground_state": {"method": "r²SCAN", "program": "dft", "energy_above_hull_meV_per_atom": 68, "magnetic_order": "none"}, "notes_on_the_results": {"notes": ["The free electrons' plasma energy is 4.12 eV (4.1 across c and 4.2 along c). The mean ε₁ first rises through zero at 1.34 eV, but with an ε₂ of 13 that is too damped to count as a plasmon. The lowest zero that is sharp, or has little loss, is the plasmon at 13.31 eV.", "Up to 8 eV, the mean ε₂ of the transitions between bands has a local peak of 15 at 3.0 eV. It is already over 1 at 0.3 eV, the lowest energy that is looked at, so no onset is given. A clear window, in which it stays under 1 just above the plasmon, is looked for only where the plasmon lies under 5 eV.", "The absorption of a small sphere of it in water has no strong, clear peak between 0.5 and 5 eV, but rises to 70 μm² per μm³ by 5 eV. The sphere's plasmon needs ε₁ near −3.5 and a small ε₂.", "From 3.10 eV to 3.40 eV, ε₁ is negative for one polarisation and positive for another, and that is the widest of several such stretches. But to count as hyperbolic it has to be larger in size than ε₂ in both, and no such range is 0.05 eV wide. Within that stretch it comes nearest at 3.19 eV, where ε is −2.6 + 15i across c and 2.1 + 12i along c."]}, "run_times": {"this_property": ["r²SCAN single point with independent-particle optics (5 atoms, 686 k-points, 62 bands, k·p interpolation between the k-points): 30 s on 4 vCPUs (AMD EPYC)."]}}